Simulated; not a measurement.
{"formula": "Ra2PtScO6", "space_group": "Fm-3m", "property": "electric field gradients and quadrupole couplings", "method": {"name": "r²SCAN", "program": "dft", "known_error": "In our tests on 74 crystals, none a known magnet or with a U, 83 quadrupole couplings lay typically 10% from the measured ones, but small ones can be far off, and in four salts with nearly degenerate d orbitals Fe's Mössbauer splittings were mostly 1.6 to 3 times too large."}, "notes": ["The gradients are for atoms at rest. Vzz is the tensor's principal value of largest size. A coupling is the size of eQVzz/h, for the isotope's tabulated quadrupole moment Q (Stone, IAEA, INDC(NDS)-0833, 2021).", "Spin–orbit coupling is left out, which can move the gradients at and beside Pt. In our tests it moved some heavy elements' by next to nothing, and Bi's in Bi₂Se₃ by over half.", "The gradients are those of the magnetic state, whose order, uneven filling of the orbitals or slight distortion can give a site a gradient or an asymmetry that the structure's symmetry forbids. Where it makes a site's atoms differ, the largest is given. An NQR line leaves out the hyperfine field of that order, which would split it.", "The remaining notes are on the crystal's structure and ground state.", "Nearly all the compounds of Ra from which the hull is built are copies of like elements' compounds, so a missing competing phase is likelier than usual.", "Without a U, r²SCAN can turn an insulating oxide or halide with moments into a metal.", "r²SCAN can give a metal moments that are too large, or that the real one lacks, and can choose the wrong order."], "caution": "The crystal's structure or ground state is in some doubt; see the notes after the results.", "values": {"sites": {"Ra": {"Vzz_1e21_V_per_m2": 0.0}, "Pt": {"Vzz_1e21_V_per_m2": 0.0}, "Sc": {"Vzz_1e21_V_per_m2": 0.0}, "O": {"Vzz_1e21_V_per_m2": 11.9, "asymmetry": 0.0, "Vzz_axis": "along ⟨100⟩ (along its bonds to Pt and Sc)", "isotope": "17O", "quadrupole_coupling_size_MHz": 7.38, "highest_NQR_line_MHz": 2.21}}}, "structure": {"cell": {"a": 8.26}, "sites": [["Ra", "8c", 0.25, 0.25, 0.25], ["Pt", "4a", 0, 0, 0], ["Sc", "4b", 0.5, 0.5, 0.5], ["O", "24e", 0.2433, 0, 0]], "relaxed_in": "r²SCAN", "starting_structure": "a guess, made by putting other elements into another crystal's structure, with its cell estimated from like compounds, by learned potentials and a fit to DFT's volumes"}, "ground_state": {"method": "r²SCAN", "program": "dft", "energy_above_hull_meV_per_atom": 0, "magnetic_order": "ferromagnetic"}, "notes_on_the_results": {"notes": ["Among the atoms of O, Vzz lies along 3 different directions.", "By Löwdin's projections, O's p orbital along the axis of Vzz holds 1.47 electrons, and the two across it 1.73 each on average. These counts move charge from anions to cations, so they compare only between sites with like neighbours, and to about 0.03 electron. In our tests such counts followed large changes of a gradient, but not always those of about 10%.", "The remaining notes are on the crystal's structure and ground state.", "The Pt ions lie on a symmetry axis and, by a rough count from the net moment, may have their d level partly filled. Uniform strains that split it led to no clearly lower state, but no run started from a Jahn–Teller distortion that alternates from ion to ion. So r²SCAN could have missed a gap that needs such a distortion, or an order of the orbitals or charges.", "Spin–orbit coupling takes the ground state's largest spin moment from 0.30 to 0.16 μB."]}, "run_times": {"this_property": ["r²SCAN single point with electric field gradients, 2 runs (10 atoms, spin-polarised): 18 s (14×14×14 k-mesh) and 20 s (11×11×11 k-mesh) on 16 vCPUs.", "r²SCAN single point (10 atoms, 1,024 k-points, spin-polarised): 49 s on 4 vCPUs (Intel Xeon).", "Together these used 13 vCPU-minutes."]}}